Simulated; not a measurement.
{"pair": "S–Cr", "atomic_numbers": [16, 24], "series": ["Short-range repulsion between S and another atom", "Short-range repulsion between Cr and another atom"], "about": "The energy of two neutral atoms as they're pushed together, over that of the separate atoms in the same method. It sets how an ion scatters and slows in plasma etching, sputtering and implantation. Each value is that of the lowest electronic state found with the nuclei at rest. A real collision can be too fast to stay in that state, and can eject electrons, and in a solid the neighbours change the last few eV.", "method": "All-electron calculations in PySCF, spin-unrestricted, with scalar relativity (spin-free X2C), Gaussian nuclei, density fitting and no spin–orbit coupling. The basis is Dyall's uncontracted all-electron triple-zeta one, to which we added even-tempered diffuse functions, and d and f functions in its gaps. It has no counterpoise correction. Of the functionals, r²SCAN is the main one, and only ωB97M-V has a term for dispersion.", "search": "At each distance r²SCAN searched the spins and the numbers of filled σ, π, δ and φ orbitals, in the like double-zeta basis, with real orbitals and the symmetry C2v. It moved one electron at a time, tried the neighbouring distances' configurations and orbitals, and tried opposite spins on the two atoms. The other methods ranked up to twelve of its configurations within 2 eV of its lowest, in that basis. Its own lowest few and each of theirs were then run in the triple-zeta basis, where each method gives its lowest. They all start from r²SCAN's orbitals, so they can miss a state that it puts higher or lacks, as where Hartree–Fock would part the two spins further, or slide into another of the same symmetry. No solution's stability was tested, so one may be a saddle point, and too high. For each free atom, up to eight within 2 eV were run in every method. A d-block atom was also run from every high-spin filling of its s and d orbitals, and of their hybrids. Under about 100 eV, Hartree–Fock then made a like search of its own for the pair, and gives the lower of its two results. MP2 and CCSD(T) weren't run on that search's states.", "correlated_methods": "CCSD(T) is unrestricted MP2 in the triple-zeta basis, plus the difference between CCSD(T) and MP2 in the double-zeta one, without its highest empty orbitals. For the pair it's the lowest over the configurations that are lowest in r²SCAN, ωB97M-V or MP2. A run with an amplitude over 0.6 has broken down, and isn't counted, for the pair or for an atom. CCSD(T) also needs the same Hartree–Fock determinant in both bases. So under 100 eV it isn't given where a jump in the difference between their MP2 correlation energies suggests otherwise, as at about 0.2% of points. MP2 and CCSD(T) correlate the outer 36 of the 40 electrons, and are given only at distances where a gap still lies between those and the rest. In MP2 tests of four heavy pairs that freeze shallow shells, that raised the repulsion by up to 4% at 20 to 110 eV, and by up to 16% at a few eV.", "formulas": "ZBL, Kr–C and Molière aren't calculations of this pair. They're the general screened Coulomb formulas that simulators of sputtering and implantation use, with the last two on Firsov's screening length, as in SDTrimSP's manual (Mutzke et al., report IPP 2019-02).", "numerical_checks": "A sample of 89 pairs was searched again, about twice as widely. Atoms with open d shells are the hardest to search, and there is one such atom in 39 of those pairs, and two in 14. Of the sample's 1845 distances, the second search was over 0.05 eV lower at 5 (at worst by 0.08 eV, for Mg–La at 2.2 Å, or 4% of its energy of 2.11 eV), and the first at 4 (at worst by 0.12 eV, for Br–Zr at 2 Å, or 7.1% of its energy of -1.67 eV). At 24 test geometries of 12 pairs, a much finer grid, exact integrals on the same density, and dropping fewer nearly dependent functions each moved r²SCAN's repulsion by at most 0.004 eV, and at most 0.7%.", "lab_check": "This sort of pair hasn't been checked against measurements, which we have only for pairs of noble gases. Pairs of noble gases missed our check against 26 curves of 14 pairs, which were fitted to the scattering of fast beams between 1954 and 1974, and mostly come from one review (Leonas, Sov. Phys. Usp. 15, 266 (1973)). At the middles of those curves, from 0.4 to 78 eV, r²SCAN's closest approach is off by a mean 5.4% (the mark was 5%, the signed mean is +3.7% and the worst 13%), CCSD(T)'s by 5.4% and the ZBL formula's by 9.7%. In its changes between pairs, of a mean 0.61 Å, r²SCAN is off by 21% (the mark was a third), with the right sign in 219 of the 222 over 0.1 Å.", "free_atoms_in_r²SCAN": {"S": {"spin": 2, "highest_filled_level_eV": -6.39}, "Cr": {"spin": 6, "highest_filled_level_eV": -3.82}}, "energies_eV": [{"distance_Å": 0.2, "r²SCAN": 7416.2, "LDA": 7399.9, "PBE0": 7413.1, "ωB97M-V": 7416.9, "Hartree–Fock": 7422.1, "MP2": 7414.5, "CCSD(T)": 7415.3, "ZBL": 7345.7, "Kr–C": 7523.3, "Molière": 7268.3}, {"distance_Å": 0.25, "r²SCAN": 4752.2, "LDA": 4737.1, "PBE0": 4749.9, "ωB97M-V": 4752.5, "Hartree–Fock": 4762.3, "MP2": 4752.8, "CCSD(T)": 4753.8, "ZBL": 4583.9, "Kr–C": 4760.8, "Molière": 4670.5}, {"distance_Å": 0.3, "r²SCAN": 3122.0, "LDA": 3110.0, "PBE0": 3120.0, "ωB97M-V": 3122.1, "Hartree–Fock": 3128.2, "MP2": 3121.0, "CCSD(T)": 3121.8, "ZBL": 3023.8, "Kr–C": 3186.3, "Molière": 3201.2}, {"distance_Å": 0.35, "r²SCAN": 2121.6, "LDA": 2111.7, "PBE0": 2120.0, "ωB97M-V": 2121.5, "Hartree–Fock": 2126.3, "MP2": 2119.8, "CCSD(T)": 2120.6, "ZBL": 2078.2, "Kr–C": 2218.3, "Molière": 2297.0}, {"distance_Å": 0.4, "r²SCAN": 1497.4, "LDA": 1488.6, "PBE0": 1496.5, "ωB97M-V": 1497.4, "Hartree–Fock": 1502.7, "MP2": 1496.1, "CCSD(T)": 1496.8, "ZBL": 1474.8, "Kr–C": 1590.9, "Molière": 1704.0}, {"distance_Å": 0.45, "r²SCAN": 1084.3, "LDA": 1075.7, "PBE0": 1083.5, "ωB97M-V": 1084.6, "Hartree–Fock": 1091.3, "MP2": 1083.6, "CCSD(T)": 1084.8, "ZBL": 1074.1, "Kr–C": 1168.0, "Molière": 1295.7}, {"distance_Å": 0.5, "r²SCAN": 803.5, "LDA": 795.3, "PBE0": 802.8, "ωB97M-V": 803.7, "Hartree–Fock": 811.2, "MP2": 803.1, "CCSD(T)": 804.2, "ZBL": 799.1, "Kr–C": 874.2, "Molière": 1003.6}, {"distance_Å": 0.6, "r²SCAN": 473.5, "LDA": 467.1, "PBE0": 473.1, "ωB97M-V": 473.7, "Hartree–Fock": 480.4, "MP2": 472.8, "CCSD(T)": 474.1, "ZBL": 465.3, "Kr–C": 513.1, "Molière": 626.4}, {"distance_Å": 0.7, "r²SCAN": 290.3, "LDA": 285.5, "PBE0": 290.0, "ωB97M-V": 290.3, "Hartree–Fock": 296.3, "MP2": 289.4, "CCSD(T)": 290.6, "ZBL": 285.3, "Kr–C": 316.4, "Molière": 405.3}, {"distance_Å": 0.8, "r²SCAN": 173.7, "LDA": 169.2, "PBE0": 173.7, "ωB97M-V": 173.9, "Hartree–Fock": 179.1, "MP2": 172.4, "CCSD(T)": 174.0, "ZBL": 181.8, "Kr–C": 202.6, "Molière": 268.7}, {"distance_Å": 0.9, "r²SCAN": 103.7, "LDA": 99.45, "PBE0": 103.9, "ωB97M-V": 104.0, "Hartree–Fock": 109.5, "MP2": 100.7, "CCSD(T)": 103.9, "ZBL": 119.3, "Kr–C": 133.6, "Molière": 181.2}, {"distance_Å": 1.0, "r²SCAN": 63.83, "LDA": 60.38, "PBE0": 64.0, "ωB97M-V": 63.84, "Hartree–Fock": 69.05, "MP2": 59.8, "CCSD(T)": 63.89, "ZBL": 80.21, "Kr–C": 90.25, "Molière": 123.8}, {"distance_Å": 1.1, "r²SCAN": 40.73, "LDA": 37.72, "PBE0": 40.88, "ωB97M-V": 40.67, "Hartree–Fock": 44.95, "MP2": 39.58, "CCSD(T)": 40.82, "ZBL": 54.99, "Kr–C": 62.08, "Molière": 85.46}, {"distance_Å": 1.2, "r²SCAN": 25.74, "LDA": 22.88, "PBE0": 25.82, "ωB97M-V": 25.48, "Hartree–Fock": 30.27, "MP2": 24.85, "CCSD(T)": 25.62, "ZBL": 38.36, "Kr–C": 43.34, "Molière": 59.5}, {"distance_Å": 1.3, "r²SCAN": 15.45, "LDA": 12.74, "PBE0": 15.49, "ωB97M-V": 15.1, "Hartree–Fock": 20.61, "MP2": 14.62, "CCSD(T)": 15.23, "ZBL": 27.17, "Kr–C": 30.61, "Molière": 41.72}, {"distance_Å": 1.4, "r²SCAN": 8.604, "LDA": 6.126, "PBE0": 8.72, "ωB97M-V": 8.299, "Hartree–Fock": 13.69, "MP2": 8.225, "CCSD(T)": 8.481, "ZBL": 19.51, "Kr–C": 21.82, "Molière": 29.42}, {"distance_Å": 1.5, "r²SCAN": 3.896, "LDA": 1.836, "PBE0": 4.276, "ωB97M-V": 3.856, "Hartree–Fock": 8.596, "MP2": 3.871, "CCSD(T)": 3.987, "ZBL": 14.19, "Kr–C": 15.68, "Molière": 20.86}, {"distance_Å": 1.6, "r²SCAN": 0.781, "LDA": -0.853, "PBE0": 1.165, "ωB97M-V": 1.039, "Hartree–Fock": 5.044, "MP2": 1.117, "CCSD(T)": 1.128, "ZBL": 10.45, "Kr–C": 11.34, "Molière": 14.85}, {"distance_Å": 1.8, "r²SCAN": -2.387, "LDA": -3.717, "PBE0": -2.021, "ωB97M-V": -2.079, "Hartree–Fock": 1.17, "MP2": -1.787, "CCSD(T)": -2.053, "ZBL": 5.847, "Kr–C": 6.017, "Molière": 7.618}, {"distance_Å": 2.0, "r²SCAN": -3.313, "LDA": -4.411, "PBE0": -2.984, "ωB97M-V": -3.043, "Hartree–Fock": -0.539, "MP2": -2.651, "CCSD(T)": -3.059, "ZBL": 3.398, "Kr–C": 3.242, "Molière": 3.956}], "closest_approach": {"about": "The turning point of a head-on collision with that energy in the centre-of-mass frame, by interpolating each method's energies.", "values": [{"energy_eV": 1, "distance_Å": {"r²SCAN": 1.591, "LDA": 1.526, "PBE0": 1.607, "ωB97M-V": 1.602, "Hartree–Fock": 1.813, "MP2": 1.605, "CCSD(T)": 1.606, "ZBL": 2.497, "Kr–C": 2.391, "Molière": 2.429}, "formulas'_errors_in_%_of_r²SCAN's_distance": {"ZBL": 56.9, "Kr–C": 50.3, "Molière": 52.7}, "of_the_methods_but_Hartree–Fock": {"spread_in_%_of_r²SCAN's_distance": 5.1, "against_ZBL": "all stop the atoms closer together"}}, {"energy_eV": 3, "distance_Å": {"r²SCAN": 1.525, "LDA": 1.468, "PBE0": 1.536, "ωB97M-V": 1.526, "Hartree–Fock": 1.686, "MP2": 1.527, "CCSD(T)": 1.53, "ZBL": 2.048, "Kr–C": 2.025, "Molière": 2.085}, "formulas'_errors_in_%_of_r²SCAN's_distance": {"ZBL": 34.3, "Kr–C": 32.9, "Molière": 36.8}, "of_the_methods_but_Hartree–Fock": {"spread_in_%_of_r²SCAN's_distance": 4.5, "against_ZBL": "all stop the atoms closer together"}}, {"energy_eV": 10, "distance_Å": {"r²SCAN": 1.376, "LDA": 1.336, "PBE0": 1.378, "ωB97M-V": 1.371, "Hartree–Fock": 1.469, "MP2": 1.368, "CCSD(T)": 1.374, "ZBL": 1.615, "Kr–C": 1.639, "Molière": 1.718}, "formulas'_errors_in_%_of_r²SCAN's_distance": {"ZBL": 17.3, "Kr–C": 19.1, "Molière": 24.8}, "of_the_methods_but_Hartree–Fock": {"spread_in_%_of_r²SCAN's_distance": 3.0, "against_ZBL": "all stop the atoms closer together"}}, {"energy_eV": 30, "distance_Å": {"r²SCAN": 1.167, "LDA": 1.147, "PBE0": 1.168, "ωB97M-V": 1.166, "Hartree–Fock": 1.202, "MP2": 1.161, "CCSD(T)": 1.167, "ZBL": 1.271, "Kr–C": 1.306, "Molière": 1.394}, "formulas'_errors_in_%_of_r²SCAN's_distance": {"ZBL": 8.9, "Kr–C": 11.9, "Molière": 19.4}, "of_the_methods_but_Hartree–Fock": {"spread_in_%_of_r²SCAN's_distance": 1.8, "against_ZBL": "all stop the atoms closer together"}}, {"energy_eV": 100, "distance_Å": {"r²SCAN": 0.907, "LDA": 0.899, "PBE0": 0.908, "ωB97M-V": 0.908, "Hartree–Fock": 0.919, "MP2": 0.901, "CCSD(T)": 0.908, "ZBL": 0.944, "Kr–C": 0.973, "Molière": 1.057}, "formulas'_errors_in_%_of_r²SCAN's_distance": {"ZBL": 4.0, "Kr–C": 7.3, "Molière": 16.5}, "of_the_methods_but_Hartree–Fock": {"spread_in_%_of_r²SCAN's_distance": 1.0, "against_ZBL": "all stop the atoms closer together"}}, {"energy_eV": 300, "distance_Å": {"r²SCAN": 0.693, "LDA": 0.69, "PBE0": 0.693, "ωB97M-V": 0.693, "Hartree–Fock": 0.697, "MP2": 0.693, "CCSD(T)": 0.694, "ZBL": 0.689, "Kr–C": 0.712, "Molière": 0.773}, "formulas'_errors_in_%_of_r²SCAN's_distance": {"ZBL": -0.6, "Kr–C": 2.6, "Molière": 11.4}, "of_the_methods_but_Hartree–Fock": {"spread_in_%_of_r²SCAN's_distance": 0.5, "against_ZBL": "all stop the atoms farther apart"}}, {"energy_eV": 1000, "distance_Å": {"r²SCAN": 0.4631, "LDA": 0.4617, "PBE0": 0.463, "ωB97M-V": 0.4632, "Hartree–Fock": 0.4643, "MP2": 0.4631, "CCSD(T)": 0.4632, "ZBL": 0.4618, "Kr–C": 0.4764, "Molière": 0.501}, "formulas'_errors_in_%_of_r²SCAN's_distance": {"ZBL": -0.3, "Kr–C": 2.9, "Molière": 8.1}, "of_the_methods_but_Hartree–Fock": {"spread_in_%_of_r²SCAN's_distance": 0.3, "against_ZBL": "they disagree on the sign"}}, {"energy_eV": 3000, "distance_Å": {"r²SCAN": 0.305, "LDA": 0.3045, "PBE0": 0.3049, "ωB97M-V": 0.305, "Hartree–Fock": 0.3052, "MP2": 0.3049, "CCSD(T)": 0.305, "ZBL": 0.301, "Kr–C": 0.308, "Molière": 0.3093}, "formulas'_errors_in_%_of_r²SCAN's_distance": {"ZBL": -1.3, "Kr–C": 1.0, "Molière": 1.4}, "of_the_methods_but_Hartree–Fock": {"spread_in_%_of_r²SCAN's_distance": 0.2, "against_ZBL": "all stop the atoms farther apart"}}]}, "momentum_transfer_cross_section": {"about": "The classical scattering integral of 1 − cos θ over the impact area, at that energy in the centre-of-mass frame, by our own quadrature. A calculated curve counts only where it's positive, so the pair's attraction is left out. The nuclear stopping is the energy that the moving atom loses to one at rest, integrated over the impact area, and so is that area times half its loss in a head-on collision. It's for the elements' mean masses, and leaves out electronic stopping.", "values": [{"energy_eV": 100, "area_Å²": {"r²SCAN": 3.07, "LDA": 3.0, "PBE0": 3.07, "ωB97M-V": 3.07, "Hartree–Fock": 3.16, "MP2": 3.0, "CCSD(T)": 3.07, "ZBL": 3.38, "Kr–C": 3.6, "Molière": 4.2}, "formulas'_errors_in_%_of_r²SCAN's_area": {"ZBL": 10.1, "Kr–C": 17.2, "Molière": 36.9}, "nuclear_stopping": {"S on Cr": {"energy_in_the_laboratory_eV": 162, "eV_Å²": {"r²SCAN": 234.0, "ZBL": 258.0}}, "Cr on S": {"energy_in_the_laboratory_eV": 262, "eV_Å²": {"r²SCAN": 379.0, "ZBL": 418.0}}}}, {"energy_eV": 300, "area_Å²": {"r²SCAN": 1.84, "LDA": 1.82, "PBE0": 1.84, "ωB97M-V": 1.84, "Hartree–Fock": 1.86, "MP2": 1.83, "CCSD(T)": 1.84, "ZBL": 1.87, "Kr–C": 1.99, "Molière": 2.37}, "formulas'_errors_in_%_of_r²SCAN's_area": {"ZBL": 1.4, "Kr–C": 8.1, "Molière": 28.4}, "nuclear_stopping": {"S on Cr": {"energy_in_the_laboratory_eV": 485, "eV_Å²": {"r²SCAN": 422.0, "ZBL": 428.0}}, "Cr on S": {"energy_in_the_laboratory_eV": 787, "eV_Å²": {"r²SCAN": 684.0, "ZBL": 694.0}}}}, {"energy_eV": 1000, "area_Å²": {"r²SCAN": 0.895, "LDA": 0.889, "PBE0": 0.894, "ωB97M-V": 0.895, "Hartree–Fock": 0.9, "MP2": 0.895, "CCSD(T)": 0.895, "ZBL": 0.882, "Kr–C": 0.94, "Molière": 1.08}, "formulas'_errors_in_%_of_r²SCAN's_area": {"ZBL": -1.5, "Kr–C": 5.1, "Molière": 20.4}, "nuclear_stopping": {"S on Cr": {"energy_in_the_laboratory_eV": 1617, "eV_Å²": {"r²SCAN": 683.0, "ZBL": 673.0}}, "Cr on S": {"energy_in_the_laboratory_eV": 2622, "eV_Å²": {"r²SCAN": 1110.0, "ZBL": 1090.0}}}}, {"energy_eV": 3000, "area_Å²": {"r²SCAN": 0.405, "LDA": 0.404, "PBE0": 0.405, "ωB97M-V": 0.405, "Hartree–Fock": 0.406, "MP2": 0.405, "CCSD(T)": 0.405, "ZBL": 0.398, "Kr–C": 0.421, "Molière": 0.445}, "formulas'_errors_in_%_of_r²SCAN's_area": {"ZBL": -1.8, "Kr–C": 3.8, "Molière": 9.9}, "nuclear_stopping": {"S on Cr": {"energy_in_the_laboratory_eV": 4850, "eV_Å²": {"r²SCAN": 927.0, "ZBL": 910.0}}, "Cr on S": {"energy_in_the_laboratory_eV": 7866, "eV_Å²": {"r²SCAN": 1500.0, "ZBL": 1480.0}}}}]}, "electronic_states": {"about": "In r²SCAN. The screening is the energy as a share of the bare nuclei's repulsion. The spin is the excess of electrons with one spin over those with the other, or 2S. Where S² is well over S(S + 1), the determinant mixes several spin states, and its spin needn't be the true ground state's. Other methods' spins are given where their lowest configuration's differs. A dipole is positive if the second atom's end is. The next configuration's energy is over the lowest's, and is given only where one that was run lies within 1 eV. It has to differ in its numbers of σ, π, δ or φ electrons, or of doubly filled orbitals.", "values": [{"distance_Å": 0.2, "screening": 0.268, "electrons": "18 σ, 18 π, 4 δ", "spin": 2, "S²": 2.02, "highest_filled_level_eV": -5.81, "dipole_D": -3.59, "starts_tried": 10}, {"distance_Å": 0.25, "screening": 0.215, "electrons": "20 σ, 16 π, 4 δ", "spin": 0, "S²": 0.0, "highest_filled_level_eV": -5.1, "dipole_D": -1.29, "starts_tried": 8}, {"distance_Å": 0.3, "screening": 0.169, "electrons": "20 σ, 16 π, 4 δ", "spin": 0, "S²": 0.0, "highest_filled_level_eV": -4.94, "dipole_D": -1.67, "starts_tried": 8}, {"distance_Å": 0.35, "screening": 0.134, "electrons": "20 σ, 16 π, 4 δ", "spin": 0, "S²": 0.0, "highest_filled_level_eV": -4.95, "dipole_D": -1.49, "starts_tried": 8}, {"distance_Å": 0.4, "screening": 0.108, "electrons": "19 σ, 17 π, 4 δ", "spin": 2, "S²": 2.0, "highest_filled_level_eV": -3.61, "dipole_D": 0.29, "spin_in_other_methods": {"LDA": 0, "PBE0": 0, "ωB97M-V": 0, "Hartree–Fock": 0, "MP2": 0, "CCSD(T)": 0}, "next_configuration_eV": 0.38, "starts_tried": 10}, {"distance_Å": 0.45, "screening": 0.0882, "electrons": "18 σ, 18 π, 4 δ", "spin": 2, "S²": 2.01, "highest_filled_level_eV": -3.46, "dipole_D": 4.37, "next_configuration_eV": 0.73, "starts_tried": 11}, {"distance_Å": 0.5, "screening": 0.0727, "electrons": "18 σ, 18 π, 4 δ", "spin": 2, "S²": 2.01, "highest_filled_level_eV": -4.6, "dipole_D": 3.62, "starts_tried": 11}, {"distance_Å": 0.6, "screening": 0.0514, "electrons": "18 σ, 18 π, 4 δ", "spin": 2, "S²": 2.01, "highest_filled_level_eV": -6.03, "dipole_D": 1.53, "starts_tried": 11}, {"distance_Å": 0.7, "screening": 0.0368, "electrons": "18 σ, 18 π, 4 δ", "spin": 2, "S²": 2.01, "highest_filled_level_eV": -5.81, "dipole_D": 1.15, "starts_tried": 16}, {"distance_Å": 0.8, "screening": 0.0251, "electrons": "19 σ, 18 π, 3 δ", "spin": 4, "S²": 6.0, "highest_filled_level_eV": -5.27, "dipole_D": 2.4, "spin_in_other_methods": {"LDA": 2, "ωB97M-V": 2, "MP2": 2, "CCSD(T)": 2}, "next_configuration_eV": 0.11, "starts_tried": 21}, {"distance_Å": 0.9, "screening": 0.0169, "electrons": "19 σ, 18 π, 3 δ", "spin": 4, "S²": 6.0, "highest_filled_level_eV": -4.62, "dipole_D": 2.35, "spin_in_other_methods": {"LDA": 0, "ωB97M-V": 2, "MP2": 0, "CCSD(T)": 0}, "next_configuration_eV": 0.03, "starts_tried": 22}, {"distance_Å": 1.0, "screening": 0.0115, "electrons": "20 σ, 17 π, 3 δ", "spin": 2, "S²": 2.01, "highest_filled_level_eV": -3.63, "dipole_D": 1.82, "spin_in_other_methods": {"PBE0": 4, "ωB97M-V": 4, "Hartree–Fock": 6, "MP2": 0, "CCSD(T)": 4}, "next_configuration_eV": 0.09, "starts_tried": 24}, {"distance_Å": 1.1, "screening": 0.0081, "electrons": "21 σ, 17 π, 2 δ", "spin": 4, "S²": 6.01, "highest_filled_level_eV": -4.3, "dipole_D": -0.23, "spin_in_other_methods": {"Hartree–Fock": 6, "MP2": 2}, "next_configuration_eV": 0.04, "starts_tried": 26}, {"distance_Å": 1.2, "screening": 0.00559, "electrons": "21 σ, 17 π, 2 δ", "spin": 4, "S²": 6.01, "highest_filled_level_eV": -3.65, "dipole_D": 0.59, "spin_in_other_methods": {"LDA": 2, "ωB97M-V": 2, "Hartree–Fock": 6, "MP2": 2, "CCSD(T)": 2}, "next_configuration_eV": 0.03, "starts_tried": 47}, {"distance_Å": 1.3, "screening": 0.00363, "electrons": "22 σ, 16 π, 2 δ", "spin": 2, "S²": 2.02, "highest_filled_level_eV": -4.06, "dipole_D": 0.68, "spin_in_other_methods": {"Hartree–Fock": 4}, "next_configuration_eV": 0.11, "starts_tried": 45}, {"distance_Å": 1.4, "screening": 0.00218, "electrons": "21 σ, 17 π, 2 δ", "spin": 4, "S²": 6.02, "highest_filled_level_eV": -3.7, "dipole_D": 1.66, "spin_in_other_methods": {"LDA": 2, "PBE0": 2, "ωB97M-V": 2, "MP2": 2, "CCSD(T)": 2}, "next_configuration_eV": 0.02, "starts_tried": 37}, {"distance_Å": 1.5, "screening": 0.00106, "electrons": "21 σ, 17 π, 2 δ", "spin": 4, "S²": 6.04, "highest_filled_level_eV": -3.86, "dipole_D": 2.15, "spin_in_other_methods": {"LDA": 2, "ωB97M-V": 2, "MP2": 2, "CCSD(T)": 2}, "next_configuration_eV": 0.25, "starts_tried": 33}, {"distance_Å": 1.6, "screening": 0.000226, "electrons": "21 σ, 17 π, 2 δ", "spin": 4, "S²": 6.06, "highest_filled_level_eV": -4.05, "dipole_D": 2.66, "spin_in_other_methods": {"LDA": 2, "ωB97M-V": 2}, "next_configuration_eV": 0.52, "starts_tried": 27}, {"distance_Å": 1.8, "screening": -0.000777, "electrons": "21 σ, 17 π, 2 δ", "spin": 4, "S²": 6.15, "highest_filled_level_eV": -4.45, "dipole_D": 3.71, "starts_tried": 26}, {"distance_Å": 2.0, "screening": -0.0012, "electrons": "21 σ, 17 π, 2 δ", "spin": 4, "S²": 6.34, "highest_filled_level_eV": -4.68, "dipole_D": 4.58, "starts_tried": 26}]}, "convergence_with_the_basis": [{"distance_Å": 0.3, "r²SCAN_eV": {"double_zeta": 3152.2, "triple_zeta": 3122.0, "quadruple_zeta": 3120.2}, "triple_over_quadruple_in_%": 0.1}, {"distance_Å": 0.7, "r²SCAN_eV": {"double_zeta": 294.8, "triple_zeta": 290.3, "quadruple_zeta": 289.9}, "triple_over_quadruple_in_%": 0.1}, {"distance_Å": 1.2, "r²SCAN_eV": {"double_zeta": 26.12, "triple_zeta": 25.74, "quadruple_zeta": 25.71}, "triple_over_quadruple_in_%": 0.1}, {"distance_Å": 1.5, "r²SCAN_eV": {"double_zeta": 3.933, "triple_zeta": 3.896, "quadruple_zeta": 3.886}, "triple_over_quadruple_in_%": 0.3}], "against_VASP": {"about": "How close VASP's PAW files can come. These are other runs than those above: r²SCAN without spin and with Fermi smearing of 0.3 eV, for the pair and its atoms, so that both codes treat spin and occupations alike. The values are free energies. VASP had its PBE-made files, a cubic box of 11 Å and the stated cutoff. Its error is against PySCF with all electrons, and includes those of its frozen cores, its overlapping spheres, its cutoff and its box, and that of PySCF's basis. The box's reached 3.5% in tests with Cs, at 3 eV. VASP's error is given as a percentage only where the all-electron repulsion is over 3 eV. A null is a run that didn't converge or finish, as VASP's may not where its spheres overlap far.", "values": [{"distance_Å": 0.8, "all_electrons_eV": 168.8, "VASP_eV": {"S and Cr at 400 eV": 77.85, "S and Cr_pv at 400 eV": 106.2, "S_h and Cr_sv_GW at 900 eV": 123.4}, "error_in_%": {"S and Cr at 400 eV": -53.9, "S and Cr_pv at 400 eV": -37.1, "S_h and Cr_sv_GW at 900 eV": -26.9}}, {"distance_Å": 0.9, "all_electrons_eV": 98.46, "VASP_eV": {"S and Cr at 400 eV": 54.1, "S and Cr_pv at 400 eV": 66.0, "S_h and Cr_sv_GW at 900 eV": 78.48}, "error_in_%": {"S and Cr at 400 eV": -45.1, "S and Cr_pv at 400 eV": -33.0, "S_h and Cr_sv_GW at 900 eV": -20.3}}, {"distance_Å": 1.0, "all_electrons_eV": 58.72, "VASP_eV": {"S and Cr at 400 eV": 38.47, "S and Cr_pv at 400 eV": 42.53, "S_h and Cr_sv_GW at 900 eV": 50.74}, "error_in_%": {"S and Cr at 400 eV": -34.5, "S and Cr_pv at 400 eV": -27.6, "S_h and Cr_sv_GW at 900 eV": -13.6}}, {"distance_Å": 1.1, "all_electrons_eV": 36.03, "VASP_eV": {"S and Cr at 400 eV": 27.54, "S and Cr_pv at 400 eV": 28.16, "S_h and Cr_sv_GW at 900 eV": 33.0}, "error_in_%": {"S and Cr at 400 eV": -23.6, "S and Cr_pv at 400 eV": -21.8, "S_h and Cr_sv_GW at 900 eV": -8.4}}, {"distance_Å": 1.2, "all_electrons_eV": 21.11, "VASP_eV": {"S and Cr at 400 eV": 18.69, "S and Cr_pv at 400 eV": 17.96, "S_h and Cr_sv_GW at 900 eV": 20.16}, "error_in_%": {"S and Cr at 400 eV": -11.5, "S and Cr_pv at 400 eV": -14.9, "S_h and Cr_sv_GW at 900 eV": -4.5}}, {"distance_Å": 1.3, "all_electrons_eV": 10.94, "VASP_eV": {"S and Cr at 400 eV": 10.98, "S and Cr_pv at 400 eV": 10.06, "S_h and Cr_sv_GW at 900 eV": 10.71}, "error_in_%": {"S and Cr at 400 eV": 0.4, "S and Cr_pv at 400 eV": -8.0, "S_h and Cr_sv_GW at 900 eV": -2.1}}, {"distance_Å": 1.4, "all_electrons_eV": 4.21, "VASP_eV": {"S and Cr at 400 eV": 4.828, "S and Cr_pv at 400 eV": 4.139, "S_h and Cr_sv_GW at 900 eV": 4.136}, "error_in_%": {"S and Cr at 400 eV": 14.7, "S and Cr_pv at 400 eV": -1.7, "S_h and Cr_sv_GW at 900 eV": -1.7}}, {"distance_Å": 1.5, "all_electrons_eV": -0.192, "VASP_eV": {"S and Cr at 400 eV": 0.359, "S and Cr_pv at 400 eV": -0.071, "S_h and Cr_sv_GW at 900 eV": -0.227}}, {"distance_Å": 1.6, "all_electrons_eV": -2.984, "VASP_eV": {"S and Cr at 400 eV": -2.629, "S and Cr_pv at 400 eV": -2.872, "S_h and Cr_sv_GW at 900 eV": -2.999}}, {"distance_Å": 1.8, "all_electrons_eV": -5.561, "VASP_eV": {"S and Cr at 400 eV": -5.472, "S and Cr_pv at 400 eV": -5.506, "S_h and Cr_sv_GW at 900 eV": -5.552}}, {"distance_Å": 2.0, "all_electrons_eV": -5.979, "VASP_eV": {"S and Cr at 400 eV": -5.968, "S and Cr_pv at 400 eV": -5.936, "S_h and Cr_sv_GW at 900 eV": -5.957}}]}, "run_times": ["a free atom's levels in PySCF, in r²SCAN and then Hartree–Fock, to choose its frozen core, 2 runs (1 atoms): 3 to 7 s each on 16 vCPUs (AMD EPYC).", "all-electron runs of a free atom in PySCF: a search of its configurations in r²SCAN, and then LDA, PBE0, ωB97M-V, Hartree–Fock, MP2 and CCSD(T), 2 runs (1 atoms): 11 to 54 s each on 16 vCPUs (AMD EPYC).", "all-electron runs of the pair at each distance in PySCF: a search of its configurations in r²SCAN, and then LDA, PBE0, ωB97M-V, Hartree–Fock, MP2 and CCSD(T) (2 atoms): 6,131 s on 16 vCPUs (AMD EPYC).", "a search of the pair's configurations, in all-electron Hartree–Fock in PySCF (2 atoms): 255 s on 16 vCPUs (AMD EPYC).", "all-electron runs of a free atom in PySCF, from each high-spin filling of its s and d orbitals: r²SCAN, LDA, PBE0, ωB97M-V, Hartree–Fock, MP2 and CCSD(T) (1 atoms): 102 s on 16 vCPUs (AMD EPYC).", "all-electron r²SCAN single points without spin in PySCF, of the pair and its atoms (2 atoms): 123 s on 16 vCPUs (Intel Xeon)."]}